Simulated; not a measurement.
{"formula": "CaBiCr2O8", "space_group": "F222", "property": "phonon spectrum", "method": {"name": "harmonic phonons by finite displacements in r²SCAN+U", "program": "Our DFT code for the forces and phonopy 4.13 for the dynamical matrices, with our own scripts for the force constants, their interpolation and the sums", "known_error": "In our tests of r²SCAN, 11 of 136 crystals with a measured structure had an imaginary mode, and in 7 crystals whose lowest mode was at 20i to 73i cm⁻¹, VASP's lay within 9 cm⁻¹ of it. Those tests had phonopy's usual interpolation, and not this one, which hasn't been tested against measurement. It's least sure for the softest sound waves, which it can make too stiff or too soft, above all in layers, chains or molecules."}, "notes": ["The force constants are from frozen waves at 5 distinct wavevectors, on a superlattice that is at least 12 Å across.", "The electrons are smeared by 0.15 eV, which weakens any anomaly that comes from the Fermi surface.", "The zone's boundary is listed only where a wave doubles the cell.", "r²SCAN can invent an imaginary mode in a magnetic metal: in our test it gave a stable ferromagnet (hcp Co) a large one, in two programs.", "The k-points can move a metal's low modes far: in our tests a denser mesh raised one by half in one metal, and made a large imaginary one real in another.", "The spectrum is that of this magnetic state, and weak moments that the real metal lacks could hide an instability.", "A negative frequency is an imaginary one.", "Wavevectors q are in the reciprocal axes of the conventional cell.", "The vibrations are calculated without spin–orbit coupling, which can shift them with such heavy atoms.", "The remaining notes are on the crystal's structure and ground state.", "r²SCAN+U can choose the wrong magnetic order, or give one to a crystal that really has none.", "With a U, an order of the d orbitals can distort a crystal far more than it really does."], "caution": "Some of these results are doubtful; see the notes after them.", "structure": {"cell": {"a": 6.337, "b": 10.206, "c": 10.271}, "sites": [["Ca", "4a", 0, 0, 0], ["Bi", "4d", 0.25, 0.25, 0.75], ["Cr", "4b", 0, 0, 0.5], ["Cr", "4c", 0.25, 0.25, 0.25], ["O", "16k", 0.0865, 0.1599, 0.1612], ["O", "16k", 0.1646, 0.0926, 0.5889]], "relaxed_in": "r²SCAN+U (U = 1 eV on Cr)", "starting_structure": "a calculated one from the Alexandria database"}, "values": {"has_imaginary_modes": true, "most_imaginary_frequency_cm-1": -159, "most_imaginary_at": "q = (0, 1, 0)", "highest_frequency_cm-1": 948, "optical_frequencies_at_gamma_cm-1": [67, 80, 87, 90, 116, 121, 159, 171, 183, 185, 200, 205, 231, 245, 246, 250, 312, 319, 322, 344, 371, 375, 376, 403, 429, 586, 767, 791, 820, 863, 882, 886, 889], "frequencies_at_zone_boundary_cm-1": {"q = (0, 1, 0)": [-159, 44, 58, 100, 118, 123, 133, 133, 139, 148, 151, 192, 194, 197, 200, 218, 226, 235, 246, 308, 335, 336, 338, 349, 389, 404, 407, 431, 499, 743, 761, 795, 874, 875, 912, 917], "q = (0, 0, 1)": [-146, 45, 58, 99, 118, 124, 129, 135, 135, 146, 149, 191, 197, 200, 207, 222, 223, 235, 257, 310, 332, 338, 340, 349, 387, 396, 408, 431, 512, 732, 759, 843, 876, 879, 887, 915], "q = (1/2, 1/2, 1/2)": [-137, -70, 55, 90, 102, 114, 118, 123, 136, 150, 163, 165, 192, 205, 208, 230, 235, 249, 257, 309, 322, 330, 342, 352, 357, 368, 384, 407, 569, 693, 784, 792, 839, 883, 888, 948], "q = (1, 0, 0)": [40, 42, 54, 66, 77, 121, 138, 139, 140, 146, 148, 177, 177, 205, 210, 230, 232, 246, 247, 303, 319, 327, 361, 361, 370, 381, 413, 424, 591, 739, 768, 819, 871, 888, 890, 909]}, "dispersion_cm-1": {"(ζ, 0, 0)": {"ζ = 0": [0, 0, 0, 67, 80, 87, 90, 116, 121, 159, 171, 183, 185, 200, 205, 231, 245, 246, 250, 312, 319, 322, 344, 371, 375, 376, 403, 429, 586, 767, 791, 820, 863, 882, 886, 889], "ζ = 1/2*": [-82, 45, 48, 88, 89, 94, 108, 112, 128, 136, 140, 160, 170, 197, 231, 235, 250, 252, 256, 311, 320, 333, 333, 351, 356, 368, 375, 422, 627, 695, 770, 805, 821, 881, 886, 946], "ζ = 1": [40, 42, 54, 66, 77, 121, 138, 139, 140, 146, 148, 177, 177, 205, 210, 230, 232, 246, 247, 303, 319, 327, 361, 361, 370, 381, 413, 424, 591, 739, 768, 819, 871, 888, 890, 909]}, "(0, ζ, 0)": {"ζ = 0": [0, 0, 0, 67, 80, 87, 90, 116, 121, 159, 171, 183, 185, 200, 205, 231, 245, 246, 250, 312, 319, 322, 344, 371, 375, 376, 403, 429, 586, 767, 791, 820, 863, 882, 886, 889], "ζ = 1/2*": [-91, 35, 44, 78, 88, 91, 102, 125, 128, 152, 161, 190, 190, 204, 212, 222, 230, 240, 250, 314, 321, 331, 354, 359, 369, 385, 409, 428, 554, 765, 770, 792, 866, 881, 890, 917], "ζ = 1": [-159, 44, 58, 100, 118, 123, 133, 133, 139, 148, 151, 192, 194, 197, 200, 218, 226, 235, 246, 308, 335, 336, 338, 349, 389, 404, 407, 431, 499, 743, 761, 795, 874, 875, 912, 917]}, "(0, 0, ζ)": {"ζ = 0": [0, 0, 0, 67, 80, 87, 90, 116, 121, 159, 171, 183, 185, 200, 205, 231, 245, 246, 250, 312, 319, 322, 344, 371, 375, 376, 403, 429, 586, 767, 791, 820, 863, 882, 886, 889], "ζ = 1/2*": [-84, 38, 45, 78, 89, 90, 105, 125, 130, 152, 159, 188, 191, 207, 209, 223, 234, 239, 254, 313, 325, 332, 352, 359, 367, 383, 410, 428, 557, 748, 772, 835, 867, 874, 884, 910], "ζ = 1": [-146, 45, 58, 99, 118, 124, 129, 135, 135, 146, 149, 191, 197, 200, 207, 222, 223, 235, 257, 310, 332, 338, 340, 349, 387, 396, 408, 431, 512, 732, 759, 843, 876, 879, 887, 915]}}, "density_of_states": {"bin_width_cm-1": 50, "percent_of_modes": [3, 6, 13, 11, 14, 2, 12, 9, 4, 0, 1, 2, 0, 1, 2, 4, 4, 6, 3], "percent_imaginary": 3.8}, "mean_frequency_cm-1": null, "zero_point_energy_meV_per_atom": null, "vibrational_entropy_J_per_K_mol_atoms": null, "isochoric_heat_capacity_J_per_K_mol_atoms": null}, "ground_state": {"method": "r²SCAN+U", "program": "our DFT code", "energy_above_hull_meV_per_atom": 49, "magnetic_order": "ferromagnetic"}, "notes_on_the_results": {"notes": ["For the interpolation, each force constant is shared among its pair's periodic images, with weights that fall as the seventh power of their distance, and the shares are then adjusted to meet Born and Huang's conditions of rotational invariance and zero stress. That leaves the modes at the superlattice's own wavevectors as they were calculated.", "The imaginary modes weren't calculated again with more k-points, although too few can make one where the bands are steep.", "There are imaginary modes at 3 of the 5 wavevectors that were calculated. The lowest calculated mode is 159i cm⁻¹ at the zone-boundary point q = (0, 1, 0). It has 73% of its kinetic energy on Bi and 26% on O, and moves the atoms mostly along b. So the crystal, as calculated, would distort at 0 K, unless zero-point motion prevents it. Heat can make such a structure stable, which harmonic phonons can't show.", "The sums over the modes don't count as values, since they need every mode to be real. With every imaginary mode, which is 3.8% of all, taken as a real one of the same size, the sums over the zone give a mean frequency of 348 cm⁻¹, a zero-point energy of 64.8 meV per atom, and at 298 K an entropy of 23.3 and a heat capacity of 19.2 J/(K·mol of atoms). The lowest gap in the spectrum runs from 261 to 303 cm⁻¹.", "It's calculated as a metal, without LO–TO splitting, so if the real crystal has a gap, the top of each band of modes may be too low.", "The forces are those of its calculated ferromagnetic order at 0 K.", "Its d or f orbitals are ordered, and how its modes split depends on which of their states the search found.", "The dispersion's lines are in the reciprocal axes of the conventional cell, and run from Γ up to the wave that doubles the primitive cell. A point with * is interpolated, which is least sure for the lowest branches, and can make a real mode imaginary, or an imaginary one real.", "The remaining notes are on the crystal's structure and ground state.", "The crystal's structure is within 0.1 Å of space group I-4m2.", "The crystal's relaxation began in space group I-4m2 with 12 atoms in the primitive cell, and didn't keep that symmetry.", "The crystal comes out as a metal with its U, which suits insulators: a U favours moments, and an order of charges or orbitals that would open a gap can be missed."]}, "run_times": {"this_property": ["Our DFT code, r²SCAN+U single point, 87 runs (spin-polarised): from 29 s (12 atoms, 360 k-points) to 2.7 min (24 atoms, 180 k-points) on 16 vCPUs (AMD EPYC), summing to 2.4 h.", "phonopy, phonon spectrum and thermal properties from given force constants (12 atoms): 2 s on 4 vCPUs (AMD EPYC).", "phonopy, phonon spectrum and thermal properties from given force constants (12 atoms): 2 s on 1 vCPU (Intel Xeon).", "phonopy, phonon density of states from given force constants (12 atoms): 1 s on 1 vCPU (Intel Xeon).", "phonopy, phonon dispersion from given force constants (12 atoms): 1 s on 1 vCPU (Intel Xeon).", "Together these used 38 vCPU-hours."]}}